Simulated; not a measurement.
{"material": "Li(110) on TaN(10−11) (ε-TaN structure)", "family": "metal films on ceramics with which they would react", "design": {"metal": "Li(110)", "substrate": "epsilon-TaN(10-11)"}, "interface": "Li(110) on TaN(10−11) (ε-TaN structure)", "metal_structure": "bcc", "model": "A clean film on a clean face, at 0 K. It is strained to a common cell with at least six of its atoms to a layer, and never to a smaller one or a multiple of that, even where the two lattices match, so it usually meets the face at many different sites. The work of adhesion is the work to part them, or twice the metal's surface energy if that is less. The contact angle follows from it by the Young–Dupré equation.", "method": "r²SCAN+rVV10 with PAW at 450 eV, in the DFT code. The learned potential PET-MAD searched for the face's reconstruction and the film's placing, and DFT relaxed the lowest that it found, with the ceramic's lower half held and the film's outer layers rigid. There is no dipole correction. Each material's crystal and surface energy, and an insulator's band edges, were calculated once beforehand, and aren't among this design's timed runs.", "check_against_measurements": {"summary": "This method failed its check. On 45 pairs that would react, changes in the work of adhesion were 1.3 J/m² from those of liquid drops, mostly read at second hand, where 0.45 was allowed and predicting none gives 0.94. Under half of the large changes had the right sign. The drops' works were divided by 0.78, for temperature. A real drop lies on the products of its reaction, while this film lies on the unreacted crystal. The angle was not scored, and the height and any barrier are unchecked.", "properties": {}}, "caution": "Some of these results are doubtful; see the notes after them.", "work_of_adhesion_J_per_m2": 1.1, "work_to_part_J_per_m2": 2.27, "work_to_part_before_sides_relax_J_per_m2": 2.7, "work_to_part_by_PET_MAD_J_per_m2": 2.04, "given_back_as_sides_relax_J_per_m2": {"film": 0.29, "ceramic": 0.15}, "contact_angle_degrees": 0, "metal_surface_energy_J_per_m2": 0.55, "ceramic_surface_energy_mean_of_both_faces_J_per_m2": 2.94, "first_layer_above_highest_ceramic_atom_angstrom": 1.35, "first_layer_to_nearest_ceramic_atom": {"Li–N": {"least_angstrom": 1.98, "mean_angstrom": 2.29, "film_atoms": 10, "film_atoms_near_the_least": 7, "near_means_within_angstrom": 0.35}, "Li–Ta": {"least_angstrom": 2.69, "mean_angstrom": 2.87, "film_atoms": 10, "film_atoms_near_the_least": 10, "near_means_within_angstrom": 0.35}}, "in_the_top_angstrom_of_a_cell_of_the_bare_face": "2 N and 2 Ta", "area_angstrom2": 83.3, "film_principal_strains": [-0.0069, -0.0172], "angle_as_laid_between_film_shortest_in_plane_bond_and_face_shortest_repeat_degrees": 45.9, "k_mesh": [4, 2, 1], "crystals": ["TaN is indexed in P-62m, with a = 5.189 Å, c = 2.904 Å, as DFT relaxed it. It started from the Crystallography Open Database's entry 2106407, which PET-MAD relaxed first."], "structure_relaxed_by_PET_MAD": {"cell_angstrom": [[-3.682, -4.669, 0.0], [10.474, -9.338, 0.0], [0.0, 0.0, 29.134]], "elements": ["N", "N", "N", "Ta", "Ta", "Ta", "Ta", "Ta", "Ta", "N", "N", "N", "Ta", "Ta", "Ta", "N", "N", "N", "N", "N", "N", "Ta", "Ta", "Ta", "Ta", "Ta", "Ta", "N", "N", "N", "Ta", "Ta", "Ta", "N", "N", "N", "N", "N", "N", "Ta", "Ta", "Ta", "Ta", "Ta", "Ta", "N", "N", "N", "Ta", "Ta", "Ta", "N", "N", "N", "N", "N", "N", "Ta", "Ta", "Ta", "Ta", "Ta", "Ta", "N", "N", "N", "Ta", "Ta", "Ta", "N", "N", "N", "Li", "Li", "Li", "Li", "Li", "Li", "Li", "Li", "Li", "Li", "Li", "Li", "Li", "Li", "Li", "Li", "Li", "Li", "Li", "Li", "Li", "Li", "Li", "Li", "Li", "Li", "Li", "Li", "Li", "Li", "Li", "Li", "Li", "Li", "Li", "Li", "Li", "Li", "Li", "Li"], "positions_angstrom": [[2.119, -2.95, 5.5], [6.647, -12.288, 5.5], [4.383, -7.619, 5.5], [2.498, -7.481, 6.058], [0.234, -2.812, 6.058], [4.762, -12.15, 6.058], [-0.659, -6.09, 6.386], [7.552, -10.759, 6.386], [5.288, -6.09, 6.386], [4.543, -4.224, 6.328], [-1.403, -4.224, 6.328], [6.807, -8.893, 6.328], [2.479, -4.6, 6.712], [-3.467, -4.6, 6.712], [4.743, -9.269, 6.712], [1.165, -6.317, 7.314], [-1.099, -1.648, 7.314], [3.429, -10.986, 7.314], [3.079, -8.29, 7.854], [0.815, -3.621, 7.854], [9.025, -8.29, 7.854], [0.981, -8.174, 8.384], [-1.283, -3.505, 8.384], [6.928, -8.174, 8.384], [1.694, -2.048, 8.793], [6.222, -11.386, 8.793], [3.958, -6.717, 8.793], [-2.885, -4.896, 8.791], [5.325, -9.565, 8.791], [3.061, -4.896, 8.791], [0.986, -5.292, 9.193], [9.197, -9.962, 9.193], [3.25, -9.962, 9.193], [-0.213, -7.003, 9.752], [7.998, -11.672, 9.752], [5.734, -7.003, 9.752], [1.652, -8.971, 10.301], [-0.608, -4.305, 10.294], [7.602, -8.971, 10.29], [3.251, -4.192, 10.858], [-2.695, -4.189, 10.844], [5.515, -8.857, 10.845], [2.522, -7.424, 11.288], [0.255, -2.754, 11.283], [4.789, -12.092, 11.277], [1.654, -5.598, 11.257], [-0.61, -0.923, 11.245], [3.919, -10.264, 11.245], [-0.43, -5.982, 11.662], [7.78, -10.644, 11.653], [5.514, -5.979, 11.663], [2.047, -3.015, 12.199], [6.582, -12.348, 12.19], [4.317, -7.68, 12.197], [-2.008, -4.946, 12.718], [6.212, -9.611, 12.725], [3.934, -4.951, 12.761], [1.776, -4.899, 13.306], [9.994, -9.575, 13.29], [4.065, -9.566, 13.282], [1.17, -8.072, 13.762], [-1.097, -3.386, 13.713], [7.144, -8.063, 13.72], [0.2, -6.294, 13.725], [8.412, -10.948, 13.719], [6.174, -6.304, 13.686], [1.743, -1.966, 14.001], [6.303, -11.327, 14.0], [4.029, -6.669, 14.035], [2.989, -8.335, 14.676], [0.693, -3.622, 14.707], [8.951, -8.305, 14.69], [9.075, -17.948, 15.958], [3.62, -18.207, 15.871], [10.6, -14.783, 15.574], [6.809, -16.561, 16.268], [4.627, -14.717, 15.594], [1.376, -13.461, 15.982], [1.238, -16.665, 16.379], [2.652, -10.25, 15.514], [10.906, -19.402, 16.722], [9.176, -21.605, 16.404], [8.368, -19.909, 18.642], [5.175, -19.591, 18.027], [10.224, -17.567, 18.776], [6.996, -17.193, 18.915], [4.123, -16.293, 18.211], [1.568, -15.062, 18.759], [6.013, -14.025, 18.71], [3.32, -12.723, 18.692], [0.584, -11.877, 18.843], [2.515, -9.555, 18.764], [7.721, -18.617, 21.177], [4.889, -17.683, 21.177], [9.562, -16.283, 21.177], [6.731, -15.349, 21.177], [3.899, -14.415, 21.177], [1.068, -13.481, 21.177], [2.058, -16.75, 21.177], [2.909, -11.147, 21.177], [10.552, -19.551, 21.177], [8.711, -21.886, 21.177], [8.216, -20.251, 23.634], [5.384, -19.318, 23.634], [10.057, -17.917, 23.634], [7.226, -16.983, 23.634], [4.394, -16.049, 23.634], [1.563, -15.116, 23.634], [6.236, -13.715, 23.634], [3.404, -12.781, 23.634], [0.573, -11.847, 23.634], [2.414, -9.513, 23.634]]}, "structure_relaxed_by_DFT": {"cell_angstrom": [[-3.682, -4.669, 0.0], [10.474, -9.338, 0.0], [0.0, 0.0, 29.134]], "elements": ["N", "N", "N", "Ta", "Ta", "Ta", "Ta", "Ta", "Ta", "N", "N", "N", "Ta", "Ta", "Ta", "N", "N", "N", "N", "N", "N", "Ta", "Ta", "Ta", "Ta", "Ta", "Ta", "N", "N", "N", "Ta", "Ta", "Ta", "N", "N", "N", "N", "N", "N", "Ta", "Ta", "Ta", "Ta", "Ta", "Ta", "N", "N", "N", "Ta", "Ta", "Ta", "N", "N", "N", "N", "N", "N", "Ta", "Ta", "Ta", "Ta", "Ta", "Ta", "N", "N", "N", "Ta", "Ta", "Ta", "N", "N", "N", "Li", "Li", "Li", "Li", "Li", "Li", "Li", "Li", "Li", "Li", "Li", "Li", "Li", "Li", "Li", "Li", "Li", "Li", "Li", "Li", "Li", "Li", "Li", "Li", "Li", "Li", "Li", "Li", "Li", "Li", "Li", "Li", "Li", "Li", "Li", "Li", "Li", "Li", "Li", "Li"], "positions_angstrom": [[2.119, -2.95, 5.5], [6.647, -12.288, 5.5], [4.383, -7.619, 5.5], [2.498, -7.481, 6.058], [0.234, -2.812, 6.058], [4.762, -12.15, 6.058], [-0.659, -6.09, 6.386], [7.552, -10.759, 6.386], [5.288, -6.09, 6.386], [4.543, -4.224, 6.328], [-1.403, -4.224, 6.328], [6.807, -8.893, 6.328], [2.479, -4.6, 6.712], [-3.467, -4.6, 6.712], [4.743, -9.269, 6.712], [1.165, -6.317, 7.314], [-1.099, -1.648, 7.314], [3.429, -10.986, 7.314], [3.079, -8.29, 7.854], [0.815, -3.621, 7.854], [9.025, -8.29, 7.854], [0.981, -8.174, 8.384], [-1.283, -3.505, 8.384], [6.928, -8.174, 8.384], [1.694, -2.048, 8.793], [6.222, -11.386, 8.793], [3.958, -6.717, 8.793], [-2.885, -4.896, 8.791], [5.325, -9.565, 8.791], [3.061, -4.896, 8.791], [0.986, -5.292, 9.193], [9.197, -9.962, 9.193], [3.25, -9.962, 9.193], [-0.213, -7.003, 9.752], [7.998, -11.672, 9.752], [5.734, -7.003, 9.752], [1.651, -8.977, 10.284], [-0.611, -4.309, 10.281], [7.601, -8.976, 10.278], [3.25, -4.193, 10.843], [-2.695, -4.192, 10.833], [5.516, -8.861, 10.833], [2.535, -7.418, 11.248], [0.272, -2.747, 11.243], [4.803, -12.083, 11.237], [1.646, -5.589, 11.231], [-0.616, -0.917, 11.22], [3.91, -10.257, 11.218], [-0.435, -5.978, 11.649], [7.774, -10.643, 11.641], [5.508, -5.977, 11.649], [2.051, -3.027, 12.182], [6.582, -12.36, 12.175], [4.318, -7.694, 12.179], [-2.007, -4.958, 12.704], [6.208, -9.631, 12.708], [3.931, -4.968, 12.734], [1.793, -4.916, 13.291], [10.013, -9.586, 13.274], [4.074, -9.581, 13.268], [1.164, -8.081, 13.714], [-1.101, -3.391, 13.683], [7.135, -8.069, 13.675], [0.205, -6.285, 13.682], [8.416, -10.943, 13.669], [6.173, -6.296, 13.651], [1.764, -2.002, 13.999], [6.318, -11.358, 14.006], [4.047, -6.7, 14.031], [3.003, -8.37, 14.614], [0.722, -3.669, 14.65], [8.956, -8.351, 14.623], [9.107, -17.944, 15.944], [3.678, -18.238, 15.873], [10.669, -14.805, 15.551], [6.817, -16.617, 16.231], [4.715, -14.747, 15.544], [1.485, -13.544, 15.981], [1.151, -16.778, 16.321], [2.688, -10.224, 15.487], [10.924, -19.382, 16.705], [9.178, -21.617, 16.34], [8.332, -19.993, 18.616], [5.27, -19.558, 18.057], [10.181, -17.627, 18.766], [7.104, -17.132, 18.896], [4.222, -16.205, 18.226], [1.562, -15.181, 18.695], [6.08, -13.932, 18.727], [3.273, -12.784, 18.634], [0.534, -11.938, 18.756], [2.488, -9.611, 18.747], [7.719, -18.628, 21.127], [4.888, -17.694, 21.127], [9.56, -16.293, 21.127], [6.729, -15.359, 21.127], [3.898, -14.426, 21.127], [1.066, -13.492, 21.127], [2.056, -16.76, 21.127], [2.907, -11.157, 21.127], [10.55, -19.561, 21.127], [8.709, -21.896, 21.127], [8.214, -20.262, 23.584], [5.383, -19.328, 23.584], [10.055, -17.927, 23.584], [7.224, -16.994, 23.584], [4.392, -16.06, 23.584], [1.561, -15.126, 23.584], [6.234, -13.725, 23.584], [3.402, -12.791, 23.584], [0.571, -11.858, 23.584], [2.412, -9.523, 23.584]]}, "work_of_adhesion_is_capped": "The calculated work to part is larger than the metal's own work of cohesion, so the work of adhesion is the latter. The work to part is the interface's, and a margin of under about 0.1 J/m² doesn't settle which would break first.", "notes_on_the_results": {"warnings": ["The first layer's atoms have moved sideways against one another by 1.1 Å in rms, so that layer has turned or rearranged under the rest of the film, and the results are for that structure. In PET-MAD this placing takes 2.04 J/m² to part, against a median of 2.03 for all 16.", "By PET-MAD's energies of known phases, these two would react, by 0.11 eV an atom. This is their contact before any new phase has grown."]}, "run_times": ["search of a film's placings with PET-MAD (112 atoms): 111 s on 16 vCPUs (AMD EPYC).", "r²SCAN+rVV10 relaxation of a slab, 5 runs (40 to 112 atoms): 35 to 302 s each on 16 vCPUs (AMD EPYC, Intel Xeon)."]}